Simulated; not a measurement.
{"formula": "MgMnF4", "space_group": "Cm", "property": "electric field gradients and quadrupole couplings", "method": {"name": "r²SCAN+U (U = 1.7 eV on Mn)", "program": "dft", "known_error": "In our tests on 74 crystals, none a known magnet or with a U, 83 quadrupole couplings lay typically 10% from the measured ones, but small ones can be far off, and in four salts with nearly degenerate d orbitals Fe's Mössbauer splittings were mostly 1.6 to 3 times too large."}, "notes": ["The gradients are for atoms at rest. Vzz is the tensor's principal value of largest size. A coupling is the size of eQVzz/h, for the isotope's tabulated quadrupole moment Q (Stone, IAEA, INDC(NDS)-0833, 2021). A site's number counts its element's sites in the structure's order.", "The gradients are those of the magnetic state, whose order, uneven filling of the orbitals or slight distortion can give a site a gradient or an asymmetry that the structure's symmetry forbids. Where it makes a site's atoms differ, the largest is given. An NQR line leaves out the hyperfine field of that order, which would split it.", "The remaining notes are on the crystal's structure and ground state.", "In our tests on five chlorides and bromides, the gap in r²SCAN with a U was up to 1.5 eV too narrow. We have tested no fluoride, whose gap may be several eV too narrow.", "r²SCAN+U can choose the wrong magnetic order, or give one to a crystal that really has none."], "caution": "Some of these results are doubtful; see the notes after them.", "structure": {"cell": {"a": 7.172, "b": 7.113, "c": 6.311, "beta": 121.95}, "sites": [["Mg", "2a", 0, 0, 0], ["Mg", "2a", 0.4398, 0, 0.8794], ["Mn", "4b", 0.4488, 0.2564, 0.4374], ["F", "2a", 0.1128, 0, 0.6183], ["F", "2a", 0.3246, 0, 0.1032], ["F", "2a", 0.5216, 0, 0.6157], ["F", "2a", 0.7682, 0, 0.1088], ["F", "4b", 0.1177, 0.2075, 0.2585], ["F", "4b", 0.3971, 0.2806, 0.7723]], "relaxed_in": "r²SCAN+U (U = 1.7 eV on Mn)", "starting_structure": "a calculated one from the Alexandria database"}, "values": {"sites": {"Mg1": {"Vzz_1e21_V_per_m2": -1.17, "asymmetry": 0.77, "isotope": "25Mg", "quadrupole_coupling_size_MHz": 5.63, "highest_NQR_line_MHz": 1.55}, "Mg2": {"Vzz_1e21_V_per_m2": -1.13, "asymmetry": 0.61, "isotope": "25Mg", "quadrupole_coupling_size_MHz": 5.42, "highest_NQR_line_MHz": 1.53}, "Mn": {"Vzz_1e21_V_per_m2": -4.75, "asymmetry": 0.11, "Vzz_axis": "at 42° to its shortest bond (to F)", "isotope": "55Mn", "quadrupole_coupling_size_MHz": 37.9, "highest_NQR_line_MHz": 11.3}, "F1": {"Vzz_1e21_V_per_m2": -5.75, "asymmetry": 0.01}, "F2": {"Vzz_1e21_V_per_m2": 2.75, "asymmetry": 0.26}, "F3": {"Vzz_1e21_V_per_m2": -4.31, "asymmetry": 0.66}, "F4": {"Vzz_1e21_V_per_m2": -2.05, "asymmetry": 1.0}, "F5": {"Vzz_1e21_V_per_m2": -5.07, "asymmetry": 0.36}, "F6": {"Vzz_1e21_V_per_m2": -2.93, "asymmetry": 0.63}}}, "ground_state": {"method": "r²SCAN+U", "program": "dft", "energy_above_hull_meV_per_atom": 58, "magnetic_order": "antiferromagnetic"}, "notes_on_the_results": {"notes": ["Among the atoms of Mn, Vzz lies along 2 different directions.", "By Löwdin's projections, Mn's d orbitals hold 5.19 electrons, and dxy + dx²−y² − (dxz + dyz)/2 − dz² is −0.02, with z along the axis of Vzz. These counts move charge from anions to cations, so they compare only between sites with like neighbours, and to about 0.03 electron. A positive imbalance makes Vzz more positive, but uneven p orbitals, which aren't counted, often outweigh it.", "Where the asymmetry is near 1, Vzz's sign and axis say little.", "The remaining notes are on the crystal's structure and ground state.", "Another structure of this formula, one from Alexandria in space group P2_1/c, lies 51 meV per atom below the crystal."]}, "run_times": {"this_property": ["r²SCAN+U single point with electric field gradients (12 atoms, 288 k-points, spin-polarised): 36 s on 16 vCPUs (Intel Xeon).", "r²SCAN+U single point (12 atoms, 288 k-points, spin-polarised): 66 s on 16 vCPUs (Intel Xeon).", "Together these used 27 vCPU-minutes."]}}